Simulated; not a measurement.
{"formula": "Fe4CoRh3", "space_group": "P4/mmm", "property": "band gap", "method": {"name": "HSE06, without phonons or spin–orbit coupling", "program": "dft", "known_error": "In our tests HSE06 closed several narrow gaps, of up to 0.3 eV, and an optical one of 0.75 eV. A zero can also be false where the real crystal has a lower symmetry."}, "notes": ["The remaining notes are on the crystal's structure and ground state.", "r²SCAN puts the magnetic metals Cr, Fe and Co too low in energy beside many of their compounds, so one that has been made can seem unstable, most of all where that element is among its competing phases.", "r²SCAN can give a metal moments that are too large, or that the real one lacks, and can choose the wrong order."], "caution": "The crystal's structure or ground state is in some doubt; see the notes after the results.", "structure": {"cell": {"a": 2.952, "c": 11.85}, "sites": [["Fe", "2g", 0, 0, 0.1141], ["Fe", "2g", 0, 0, 0.3712], ["Co", "1c", 0.5, 0.5, 0], ["Rh", "1d", 0.5, 0.5, 0.5], ["Rh", "2h", 0.5, 0.5, 0.2437]], "relaxed_in": "r²SCAN", "starting_structure": "a calculated one from the Alexandria database"}, "values": {"band_gap_eV": 0.0}, "ground_state": {"method": "r²SCAN", "program": "dft", "energy_above_hull_meV_per_atom": 10, "band_gap_eV": 0.0, "magnetic_order": "ferromagnetic"}, "notes_on_the_results": {"notes": ["Neither spin has a gap at the Fermi level in HSE06.", "The remaining notes are on the crystal's structure and ground state.", "The ground state leaves out spin–orbit coupling, which is strong on Rh, and can change or remove the moments, and with them the order and any gap."]}, "run_times": {"this_property": ["HSE06 single point with band energies (8 atoms, 243 k-points, bands at 16 k-points, spin-polarised): 49 s on 16 vCPUs (AMD EPYC).", "HSE06 single point (8 atoms, 243 k-points, spin-polarised): 38 s on 16 vCPUs (AMD EPYC).", "Together these used 23 vCPU-minutes."]}}